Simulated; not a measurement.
{"formula": "Ag2HgGeSeS3", "space_group": "Cm", "property": "surface energy and band edges", "of": {"face": "(0 0 1)", "terminations": ["half a plane of Ag, with 2 S at 1.48 Å beneath it as cut", "half a plane of Ag, with Se at 1.53 Å beneath it as cut"]}, "method": {"name": "r²SCAN on a slab", "program": "dft"}, "notes": ["The cut leaves half of one plane on each side, and a face that ends in a whole plane can have very different values.", "The cut breaks 9.3 Ag–S (2.51 to 2.54 Å) and 3.1 Ag–Se (2.70 Å) bonds per nm², for the two new faces together.", "The slab's two sides differ, so its energy and stress are their means, and any pair of numbers is in the order of the terminations.", "The slab is bare and stoichiometric. A learned potential (PET-OMat) chose its cut.", "The values leave out spin–orbit coupling.", "The remaining notes are on the crystal's structure and ground state.", "r²SCAN puts Cu's and Ag's filled d levels too high, so such a compound's gap is typically 0.6 to 1.1 eV too narrow, and can close."], "caution": "Some of these results are doubtful; see the notes after them.", "values": {"mean_surface_energy_J_per_m2": null, "ionisation_energy_eV": null, "electron_affinity_eV": null}, "structure": {"cell": {"a": 8.126, "b": 7.978, "c": 7.123, "beta": 124.17}, "sites": [["Ag", "4b", 0, 0.2253, 0], ["Hg", "2a", 0.4688, 0, 0.4895], ["Ge", "2a", 0.9711, 0, 0.4808], ["Se", "2a", 0.3238, 0, 0.7404], ["S", "2a", 0.8569, 0, 0.7018], ["S", "4b", 0.369, 0.2762, 0.2513]], "relaxed_in": "r²SCAN", "starting_structure": "a calculated one from the Open Quantum Materials Database", "slab": {"atoms": 32, "thickness_A": 23.6, "surface_cell": {"a": 5.69, "b": 5.69, "gamma": 91.1}}}, "ground_state": {"method": "r²SCAN", "program": "dft", "energy_above_hull_meV_per_atom": 14, "magnetic_order": "none"}, "notes_on_the_results": {"notes": ["As cut, the slab seems to have an electric field inside, from a polar cut or from charge that passes between its sides, and it wasn't relaxed. Another termination of this face needn't have one. Such a field tilts a slab's levels, and makes its energy depend on its thickness. So its figures are unreliable, and none is given as a value."], "on_the_method": {"known_error": "None applies, since it gives no value."}}, "run_times": {"this_property": ["The learned potential PET-OMat, first guess at the structure, which DFT may not use (8 atoms): 9 s on 4 vCPUs (AMD EPYC).", "The learned potential PET-OMat, screening and relaxations of candidate slabs, 4 runs (at most 128 atoms): from 43 s (1 face) to 7.8 min (14 faces) on 16 vCPUs, summing to 11 min.", "r²SCAN single point, 19 runs: from 21 s (16 atoms, 84 k-points) to 4.8 min (64 atoms, 40 k-points, cell with vacuum) on 16 vCPUs (AMD EPYC), summing to 35 min.", "r²SCAN single point, 3 runs: from 21 s (8 atoms, 150 k-points) to 68 s (24 atoms, 16 k-points, cell with vacuum) on 4 vCPUs (AMD EPYC), summing to 1.9 min.", "r²SCAN relaxation in a fixed cell, 6 runs (cell with vacuum): from 60 s (24 atoms, 16 k-points, 7 steps) to 4.3 min (64 atoms, 12 k-points, 7 steps) on 16 vCPUs (AMD EPYC), summing to 15 min.", "r²SCAN single point with band energies, 3 runs (cell with vacuum): from 73 s (40 atoms, 16 k-points, bands at 20 k-points) to 3.0 min (64 atoms, 12 k-points, bands at 17 k-points) on 16 vCPUs (AMD EPYC), summing to 6.9 min.", "r²SCAN single point with band energies, 2 runs (8 atoms, bands at 1 k-point): 15 s (75 k-points) and 19 s (100 k-points) on 4 vCPUs (AMD EPYC).", "HSE06 single point with band energies (8 atoms, 75 k-points, bands at 2 k-points): 54 s on 16 vCPUs (AMD EPYC).", "HSE06 single point (48 atoms, 6 k-points, cell with vacuum): 65 min on 16 vCPUs (AMD EPYC).", "Together these used 36 vCPU-hours.", "These runs were for 5 cuts of its faces together."]}}